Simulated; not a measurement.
{"formula": "La5FeAg2", "space_group": "Pbam", "property": "magnetic ground state among collinear orders", "method": {"name": "r²SCAN", "program": "dft", "known_error": "On metals of V to Ni other than oxides and halides in our tests, it told rightly whether a magnet has a net moment or is an antiferromagnet in 82 of 96, made strong magnets' net moments 14% too large on average, and gave moments to 13 of 22 that have no magnetic order. Its competing phases and elements may have used any of our builds. Put on one zero, their energies agreed within 0.13 meV per atom in nine of ten, but about one magnetic run in fifty ended in another state."}, "notes": ["The moments are spins alone, and a site's is that within a sphere whose radius is about 0.4 of its atom's shortest bond.", "A label such as La2 counts that element's sites, in the structure's order.", "r²SCAN puts the magnetic metals Cr, Fe and Co too low in energy beside many of their compounds, so one that has been made can seem unstable, most of all where that element is among its competing phases.", "Plain r²SCAN's moments in the antiferromagnetic metals that we tested were about right where the measured ones are large, but 1 to 2 μB too high where those are about 2 μB or less. Plain r²SCAN also gives moments, small or large, to many metals that have no magnetic order."], "caution": "Some of these results are doubtful; see the notes after them.", "values": {"magnetic_order": "antiferromagnetic", "kind_of_order_is_decided_in_this_method": true, "net_moment_μB_per_formula_unit": 0.0, "site_moments_μB": {"La2": [0.05, -0.05], "La3": [0.11, -0.11], "Fe": [1.05, -1.05]}, "list_of_orders": [{"order": "the ground state's order (spins opposed in none of the Fe–Fe pairs at 4.98 Å and half at 7.12 Å)", "energy_meV_per_magnetic_atom": -9.8}, {"order": "spins opposed in all of the Fe–Fe pairs at 4.98 Å and half at 7.12 Å", "energy_meV_per_magnetic_atom": -4.0}, {"order": "spins opposed in all of the Fe–Fe pairs at 4.98 Å and none at 7.12 Å", "energy_meV_per_magnetic_atom": -3.0}, {"order": "spins opposed in all of the Fe–Fe pairs at 4.98 Å and all at 7.12 Å", "energy_meV_per_magnetic_atom": -1.1}, {"order": "parallel spins on Fe", "energy_meV_per_magnetic_atom": 0}]}, "structure": {"cell": {"a": 8.037, "b": 11.78, "c": 4.972}, "sites": [["La", "2a", 0, 0, 0], ["La", "4g", 0.1304, 0.3116, 0], ["La", "4h", 0.1853, 0.5777, 0.5], ["Fe", "2c", 0, 0.5, 0], ["Ag", "4h", 0.0833, 0.8398, 0.5]], "relaxed_in": "r²SCAN", "starting_structure": "a calculated one from the Alexandria database"}, "ground_state": {"method": "r²SCAN", "program": "dft", "energy_above_hull_meV_per_atom": 73}, "notes_on_the_results": {"notes": ["By their coarse meshes of k-points, the list's energies can be several meV off.", "The crystal's relaxation moved far from the starting structure.", "Spins are parallel out to 4.97 Å, and opposed in half of the Fe–Fe pairs at 7.13 Å and in all at 8.04 Å. The spins form (100) layers 4.0 Å apart, two up and two down.", "This is the lowest state found from 17 collinear starts. The list's distances and energies, per Fe, are from rougher runs with fewer k-points, on the structure relaxed from parallel spins. With the two compared states relaxed and with the full k-points, this state lies 10.4 meV per Fe below the state whose large Fe spins are parallel. The list leaves out further states, from +0.1 up."]}}